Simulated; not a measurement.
{"formula": "BaSr4Fe5O15", "space_group": "P4/mmm", "property": "plasma frequency and Fermi velocity", "method": {"name": "r²SCAN+U (U = 2.5 eV on Fe)", "program": "The DFT code and BoltzTraP2 26.3.1", "known_error": "In our tests on 28 metals, its plasma frequencies missed the measured ones by 13% in the median and were mostly too high, most of all in the magnets Fe and FeSn, at 1.7 and 2.6 times the measured."}, "notes": ["BoltzTraP2 interpolated the bands from 98 irreducible k-points. The sums over the Fermi surface are at 300 K, without spin–orbit coupling. The plasma frequency is Drude's, unscreened. All electrons are taken to have one mean free path λ, which isn't calculated. Correlations that make electrons heavier are left out.", "These figures depend on the U, and this method can leave a real Mott insulator metallic.", "These are the figures of the magnetic order that is given, and can change much with that order.", "The remaining notes are on the crystal's structure and ground state.", "r²SCAN+U can choose the wrong magnetic order, or give one to a crystal that really has none."], "caution": "The crystal's structure or ground state is in some doubt; see the notes after the results.", "structure": {"cell": {"a": 3.871, "c": 19.375}, "sites": [["Ba", "1a", 0, 0, 0], ["Sr", "2g", 0, 0, 0.203], ["Sr", "2g", 0, 0, 0.401], ["Fe", "1d", 0.5, 0.5, 0.5], ["Fe", "2h", 0.5, 0.5, 0.1034], ["Fe", "2h", 0.5, 0.5, 0.302], ["O", "1c", 0.5, 0.5, 0], ["O", "2e", 0, 0.5, 0.5], ["O", "2h", 0.5, 0.5, 0.2038], ["O", "2h", 0.5, 0.5, 0.4011], ["O", "4i", 0, 0.5, 0.1057], ["O", "4i", 0, 0.5, 0.3025]], "relaxed_in": "r²SCAN+U (U = 2.5 eV on Fe)", "starting_structure": "a calculated one from the Materials Project"}, "values": {"plasma_frequency_eV": 3.14, "rms_fermi_velocity_1e5_m_per_s": 6.18, "resistivity_times_mean_free_path_1e-16_ohm_m2": 32.5, "lowest_plasma_frequency_eV": 2.54, "highest_plasma_frequency_eV": 3.4, "resistivity_times_mean_free_path_along_best_axis_1e-16_ohm_m2": 28.7, "resistivity_times_mean_free_path_along_worst_axis_1e-16_ohm_m2": 44.3, "spin_polarisation_of_current_percent": 100}, "ground_state": {"method": "r²SCAN+U", "program": "dft", "energy_above_hull_meV_per_atom": 11, "magnetic_order": "ferromagnetic"}, "notes_on_the_results": {"notes": ["The plasma frequency is 3.40 eV in the ab plane and 2.54 along c, with a root mean square of 3.14.", "The resistivity times λ is 28.7 × 10⁻¹⁶ Ω m² in the ab plane and 44.3 along c, with a harmonic mean of 32.5.", "The mean plasma frequency is 3.14 eV for the majority spin and 0.05 eV for the minority spin, which add in squares. In these sums the two spins have 0.11 and 0.00 states per eV and atom. With one relaxation time, the current's spin polarisation is 100%, in favour of the majority spin.", "The remaining notes are on the crystal's structure and ground state.", "The Fe ions lie on a symmetry axis and, by a rough count from the net moment, may have their d level partly filled, and no run started from a Jahn–Teller distortion that alternates from ion to ion. So r²SCAN+U could have missed a gap that needs such a distortion, or an order of the orbitals or charges.", "The crystal comes out as a metal with its U, which suits insulators: a U favours moments, and an order of charges or orbitals that would open a gap can be missed."]}, "run_times": {"this_property": ["r²SCAN+U single point with band energies, 4 runs (25 atoms, 324 k-points, spin-polarised): from 26 s (bands at 44 k-points) to 82 s (bands at 160 k-points) on 16 vCPUs (AMD EPYC), summing to 4.1 min.", "BoltzTraP2, band interpolation and Boltzmann transport, 2 runs (25 atoms, 22 bands): 12 s (44 irreducible k-points) and 12 s (98 irreducible k-points) on 4 vCPUs (AMD EPYC).", "Together these used 67 vCPU-minutes."]}}